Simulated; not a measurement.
{"formula": "Ti2Ge3Si", "space_group": "C222_1", "property": "phonon-limited electrical resistivity", "method": {"name": "Harmonic phonons and their coupling to the electrons by linear response in r²SCAN, without spin–orbit coupling, and then the Boltzmann equation, whose result our own script scales to the converged plasma energy", "program": "dft", "known_error": "In our tests it gave 0.35 to 1.6 times the measured resistivities of 37 compounds, and typically 0.85 times."}, "notes": ["The resistivity is the ordered model's. Scattering by disorder is left out, and can far outweigh the phonons', so the disordered alloy's may be many times higher.", "The mesh of phonons stands for a supercell 12 Å wide. The electrons' smearing of 0.4 eV, with which the phonons were calculated, can hide a weak charge-density wave. For the sums over the Fermi surface, the phonons and their coupling were interpolated onto a much denser mesh.", "The resistivity that is given without an axis is the inverse of the conductivity's mean over directions, the mean free path is a mean too, and the plasma energy a root mean square.", "In our tests on 20 superconductors, λ in r²SCAN was typically 1.5 times the value inferred from experiment."], "structure": {"cell": {"a": 4.967, "b": 8.526, "c": 8.701}, "sites": [["Ti", "4a", 0.2468, 0, 0], ["Ti", "4b", 0, 0.2484, 0.25], ["Ge", "4b", 0, 0.5824, 0.25], ["Ge", "8c", 0.2443, 0.1661, 0.5032], ["Si", "4b", 0, 0.9156, 0.25]], "relaxed_in": "r²SCAN", "starting_structure": "an ordered model of a disordered alloy, made by putting other elements into a structure from the Materials Project or the Crystallography Open Database and relaxing it with the learned potential PET-OMat"}, "values": {"resistivity_300K_microohm_cm": 14, "resistivity_by_axis_300K_microohm_cm": {"a": 13, "b": 15, "c": 14}, "resistivity_rise_300K_percent_per_K": 0.39, "resistivity_77K_microohm_cm": 1.5, "resistivity_of_8nm_wire_along_best_of_three_axes_300K_microohm_cm": 27, "current_weighted_mean_free_path_300K_nm": 11, "drude_lifetime_300K_fs": 14, "electronic_thermal_conductivity_by_wiedemann_franz_300K_W_per_m_K": 53, "plasma_energy_eV": 5.0, "plasma_energy_by_axis_eV": {"a": 5.2, "b": 5.0, "c": 4.9}, "root_mean_square_fermi_speed_1e6_m_per_s": 0.66, "states_of_both_spins_at_fermi_level_per_eV_per_atom": 0.33, "electron_phonon_coupling_lambda": 0.3, "transport_electron_phonon_coupling": 0.31, "phonon_energy_below_which_half_of_the_transport_coupling_lies_meV": 24, "phonon_energy_below_which_half_of_the_resistivity_at_77K_lies_meV": 18}, "ground_state": {"method": "r²SCAN", "program": "dft", "energy_above_hull_meV_per_atom": 77, "magnetic_order": "none"}, "notes_on_the_results": {"notes": ["In μΩ cm, the resistivity is 1207 times the transport coupling, λ_tr, over the square of the plasma energy in eV, times 0.92 for how fully 300 K excites the phonons, and times 1.00 for the rest: the current favours the states that scatter least, and the bands change within kT of the Fermi level. The rise with temperature and the value at 77 K are by Ziman's formula, which at 77 K lay 10 to 80% above the full Boltzmann equation in our tests.", "The wire is a square one along a, the best of three directions at right angles, whose walls scatter every electron diffusely. Wires in other directions may differ: in our two tests on cubic metals, they gave up to 7% more in NiAl, and about twice as much in ReO₃.", "The mean free path isn't scaled to the converged plasma energy, and its convergence with the mesh for the Fermi surface wasn't checked. With an eighth of the points on the mesh for the Fermi surface, the resistivity comes out 2% higher, and changes by up to 2% along single directions, and the wire's differs by 1%. The full mesh's density of states is within 3% of the converged one. The phonons' own mesh wasn't refined. At q = (0, 0, 0.5), q = (0, 1, 0.5) and q = (0.5, 0.5, 0) in the reciprocal axes of the cell that is given, where a distortion would double the primitive cell, the phonons are merely interpolated, so an instability there could be missed."]}, "run_times": {"this_property": ["r²SCAN single point (12 atoms, 48 k-points): 8 s on 4 vCPUs (AMD EPYC).", "r²SCAN single point (12 atoms, 500 k-points): 14 s on 16 vCPUs (AMD EPYC).", "r²SCAN relaxation (12 atoms, 216 k-points, 5 steps): 13 s on 16 vCPUs (AMD EPYC).", "r²SCAN DFPT electron–phonon coupling with its ground state, Boltzmann resistivity and Eliashberg equations (12 atoms, 324 k-points, 12-point q-mesh, 6,144-point fine k- and q-mesh): 5.8 h on 60 vCPUs (Intel Xeon).", "Together these used 351 vCPU-hours."]}}